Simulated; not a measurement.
{"formula": "Sc2Ni2Rh4B", "space_group": "I4/mmm", "property": "Bader charges", "method": {"name": "r²SCAN, with Bader's analysis of the density", "program": "our DFT code", "known_error": "In our tests on over 100 crystals, our DFT code's and VASP's mean charges of an element differed by 0.01 e in the median, and by about 0.3 e at most, in perchlorates, where our DFT code's match a calculation with all the electrons."}, "notes": ["A Bader charge is not an oxidation state: in a salt it's usually smaller, and in an alloy it also counts how the atoms share the space.", "Our own script averages the atoms' charges, and gives any maximum of the density on a bond between two like atoms of a non-metal or metalloid to those atoms.", "Electrons between the atoms, as in an electride, count as an atom's unless the density has a maximum there.", "The remaining notes are on the crystal's structure and ground state.", "r²SCAN can give a metal moments that are too large, or that the real one lacks, and can choose the wrong order."], "structure": {"cell": {"a": 5.645, "c": 7.539}, "sites": [["Sc", "4d", 0, 0.5, 0.25], ["Ni", "4e", 0, 0, 0.262], ["Rh", "8h", 0.2576, 0.2576, 0], ["B", "2a", 0, 0, 0]], "relaxed_in": "r²SCAN", "starting_structure": "a calculated one from the Alexandria database"}, "values": {"mean_charges_e": {"Sc": 1.62, "Ni": -0.18, "Rh": -0.72, "B": 0.0}, "mean_basin_volumes_Å3": {"Sc": 9.6, "Ni": 12.6, "Rh": 17.3, "B": 6.3}}, "ground_state": {"method": "r²SCAN", "program": "our DFT code", "energy_above_hull_meV_per_atom": 0, "magnetic_order": "ferromagnetic"}, "run_times": {"this_property": ["Our DFT code, r²SCAN single point with Bader charges (9 atoms, 9×9×9 k-mesh, spin-polarised): 69 s on 4 vCPUs (AMD EPYC)."]}}